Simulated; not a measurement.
{"formula": "Ni9Zn2Al", "space_group": "P4/mmm", "property": "electric field gradients and quadrupole couplings", "method": {"name": "r²SCAN", "program": "our DFT code", "known_error": "In our tests on 74 crystals, none a known magnet or with a U, 83 quadrupole couplings lay typically 10% from the measured ones, but small ones can be far off, and in four salts with nearly degenerate d orbitals Fe's Mössbauer splittings were mostly 1.6 to 3 times too large."}, "notes": ["The gradients are for atoms at rest. Vzz is the tensor's principal value of largest size. A coupling is the size of eQVzz/h, for the isotope's tabulated quadrupole moment Q (Stone, IAEA, INDC(NDS)-0833, 2021). A site's number counts its element's sites in the structure's order.", "The gradient at Ni1, Ni2, Ni3 and Ni4 is less sure than the known error says. In our repeats of gradients over 0.3 × 10²¹ V/m² that passed our other checks, our DFT code's and VASP's sizes differed by over a quarter at 17 of 48 sites of Ni and 12 of 44 of Ir, against 4% of all others.", "The gradients are those of the magnetic state, whose order, uneven filling of the orbitals or slight distortion can give a site a gradient or an asymmetry that the structure's symmetry forbids. Where it makes a site's atoms differ, the largest is given. An NQR line leaves out the hyperfine field of that order, which would split it.", "The remaining notes are on the crystal's structure and ground state.", "r²SCAN can give a metal moments that are too large, or that the real one lacks, and can choose the wrong order."], "caution": "Some of these results are doubtful; see the notes after them.", "structure": {"cell": {"a": 3.53, "c": 10.598}, "sites": [["Ni", "1a", 0, 0, 0], ["Ni", "2e", 0, 0.5, 0.5], ["Ni", "2g", 0, 0, 0.3329], ["Ni", "4i", 0, 0.5, 0.1659], ["Zn", "2h", 0.5, 0.5, 0.3335], ["Al", "1c", 0.5, 0.5, 0]], "relaxed_in": "r²SCAN", "starting_structure": "a calculated one from the Alexandria database"}, "values": {"sites": {"Ni1": {"Vzz_1e21_V_per_m2": -1.57, "asymmetry": 0.0, "isotope": "61Ni", "quadrupole_coupling_size_MHz": 6.15, "highest_NQR_line_MHz": 3.08}, "Ni2": {"Vzz_1e21_V_per_m2": -0.33, "asymmetry": 0.73, "isotope": "61Ni", "quadrupole_coupling_size_MHz": 1.3, "highest_NQR_line_MHz": 0.707}, "Ni3": {"Vzz_1e21_V_per_m2": -0.27, "asymmetry": 0.0, "isotope": "61Ni", "quadrupole_coupling_size_MHz": 1.07, "highest_NQR_line_MHz": 0.535}, "Ni4": {"Vzz_1e21_V_per_m2": -0.78, "asymmetry": 0.13, "isotope": "61Ni", "quadrupole_coupling_size_MHz": 3.04, "highest_NQR_line_MHz": 1.52}, "Zn": {"Vzz_1e21_V_per_m2": 0.2, "asymmetry": 0.0, "isotope": "67Zn", "quadrupole_coupling_size_MHz": 0.598, "highest_NQR_line_MHz": 0.179}, "Al": {"Vzz_1e21_V_per_m2": -0.18, "asymmetry": 0.0, "Vzz_axis": "along c", "isotope": "27Al", "quadrupole_coupling_size_MHz": 0.631, "highest_NQR_line_MHz": 0.189}}}, "ground_state": {"method": "r²SCAN", "program": "our DFT code", "energy_above_hull_meV_per_atom": 16, "magnetic_order": "ferromagnetic"}, "notes_on_the_results": {"notes": ["By Löwdin's projections, Al's p orbital along the axis of Vzz holds 0.91 electrons, and the two across it 0.86 each on average. These counts move charge from anions to cations, so they compare only between sites with like neighbours, and to about 0.03 electron. In our tests an imbalance of under 0.2 electron followed the gradient poorly.", "At Ni1, Ni2, Ni3, Ni4 and Zn, a coarser mesh of k-points may change the gradient by up to a quarter, or by 0.04 × 10²¹ V/m² where it is small."]}, "run_times": {"this_property": ["Our DFT code, r²SCAN single point with electric field gradients, 2 runs (12 atoms, spin-polarised): 32 s (726 k-points) and 57 s (1,352 k-points) on 16 vCPUs (AMD EPYC).", "Our DFT code, r²SCAN single point (12 atoms, 726 k-points, spin-polarised): 45 s on 16 vCPUs (AMD EPYC).", "Together these used 36 vCPU-minutes."]}}